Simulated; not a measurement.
{"formula": "Ag2CuAsS4", "space_group": "I-4", "property": "second-order optical susceptibility", "method": {"name": "r²SCAN perturbation theory to third order, for the electrons at low frequency with the ions held", "program": "The DFT code, with our own scripts for the figures over directions", "known_error": "The error of these figures isn't known, since our tests against measurement counted no such run."}, "notes": ["The response has local fields but no excitons, and keeps r²SCAN's own gap, which is about 0.6 eV on its k-mesh, though a mesh can miss the band edges.", "Copper's filled 3d levels lie too high in r²SCAN, which often makes the gap far too narrow, so the electrons' response may be several times too large.", "The remaining notes are on the crystal's structure and ground state.", "r²SCAN puts Cu's and Ag's filled d levels too high, so such a compound's gap is typically 0.6 to 1.1 eV too narrow, and can close."], "caution": "Some of these results are doubtful; see the notes after them.", "structure": {"cell": {"a": 5.696, "c": 10.343}, "sites": [["Ag", "2a", 0, 0, 0], ["Ag", "2c", 0, 0.5, 0.25], ["Cu", "2b", 0, 0, 0.5], ["As", "2d", 0, 0.5, 0.75], ["S", "8g", 0.2045, 0.7426, 0.6251]], "relaxed_in": "r²SCAN", "starting_structure": "a calculated one from the Alexandria database"}, "values": {"powder_d_pm_per_V": null, "largest_d_with_pump_and_harmonic_polarised_alike_pm_per_V": null}, "ground_state": {"method": "r²SCAN", "program": "dft", "energy_above_hull_meV_per_atom": 13, "magnetic_order": "none"}, "notes_on_the_results": {"notes": ["This run failed a check, so its figures are only in these notes, as calculated, and aren't given as values. In r²SCAN the least direct gap is only 0.60 eV, under our limit of 0.7 eV, below which a response of third order depends strongly on the gap, and may not be converged.", "d = χ⁽²⁾/2 in pm/V, with x, y and z along a, b and c: d₁₄ = −164, d₃₁ = +126, and symmetry gives the rest.", "Kurtz and Perry's root mean square over orientations, as for a powder, is 175 pm/V. With the pump and its harmonic polarised alike, d reaches 239 pm/V, at θ = 55° from z and φ = −26° from x.", "The electrons' refractive index at low frequency is 3.125 for light polarised across c and 3.223 along it. Miller's ratio, the powder's d over the cube of the mean susceptibility of 8.97, is 0.242 pm/V. The run bounds its own numerical error at 0.09 pm/V in an entry of d."]}, "run_times": {"this_property": ["r²SCAN DFPT Raman tensors and χ⁽²⁾ with their ground state (8 atoms, 4×4×4 k-mesh, 14×14×14 k-mesh for the density and further k-points of its own for the field's response): 21 min on 16 vCPUs (AMD EPYC)."]}}